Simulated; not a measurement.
{"formula": "Sr6Ni5O15", "space_group": "R32", "property": "shifts of the vibrations at Γ with pressure", "method": {"name": "harmonic modes at Γ, from force constants by displacements in r²SCAN+U, in cells with 2% less and more volume, with the shape and atoms relaxed, in the same magnetic order", "program": "The DFT code, with our own scripts for the modes and their slopes", "known_error": "We haven't tested a magnet's slopes against measurement, but in 14 insulators without moments, half of 62 measured slopes, all under 10 cm⁻¹ per GPa, were met within 0.4."}, "notes": ["A Grüneisen parameter is −d ln ν/d ln V, and a slope is that times the frequency over the bulk modulus, both at zero pressure and 0 K.", "In our tests, two codes' Grüneisen parameters differed by up to 0.15 for lines above 170 cm⁻¹, and mostly by up to 0.4 for those from 90 to 150, and none under 90 was compared. For a line near 90 cm⁻¹ that pressure softens fast, they were −5.9 and −4.4.", "Polar modes are taken at their transverse frequencies.", "The remaining notes are on the crystal's structure and ground state.", "In our tests on oxides of divalent Mn or Ni, the gap in r²SCAN with a U was mostly too narrow, by up to 1.8 eV.", "r²SCAN+U can choose the wrong magnetic order, or give one to a crystal that really has none."], "caution": "The crystal's structure or ground state is in some doubt; see the notes after the results.", "values": {"highest_mode_slope_cm-1_per_GPa": 5.4, "highest_mode_gruneisen_parameter": 0.91, "least_gruneisen_parameter_of_modes_from_50_cm-1": 0.46, "modes": [{"frequency_cm-1": 81, "symmetry": "E", "allowed_in": "Raman and infrared", "gruneisen_parameter": 3.6, "slope_cm-1_per_GPa": 2.6, "kinetic_energy_and_motion": "Sr 88%"}, {"frequency_cm-1": 84, "symmetry": "A2", "allowed_in": "infrared", "gruneisen_parameter": 4.3, "slope_cm-1_per_GPa": 3.2, "kinetic_energy_and_motion": "Sr 60%, O 33%"}, {"frequency_cm-1": 103, "symmetry": "A1", "allowed_in": "Raman", "gruneisen_parameter": 3.8, "slope_cm-1_per_GPa": 3.5, "kinetic_energy_and_motion": "Sr 97%"}, {"frequency_cm-1": 105, "symmetry": "E", "allowed_in": "Raman and infrared", "gruneisen_parameter": 2.1, "slope_cm-1_per_GPa": 2.0, "kinetic_energy_and_motion": "Sr 94%"}, {"frequency_cm-1": 110, "symmetry": "A2", "allowed_in": "infrared", "gruneisen_parameter": 3.0, "slope_cm-1_per_GPa": 2.9, "kinetic_energy_and_motion": "Sr 75%"}, {"frequency_cm-1": 119, "symmetry": "E", "allowed_in": "Raman and infrared", "gruneisen_parameter": 2.1, "slope_cm-1_per_GPa": 2.1, "kinetic_energy_and_motion": "Sr 77%"}, {"frequency_cm-1": 133, "symmetry": "E", "allowed_in": "Raman and infrared", "gruneisen_parameter": 1.3, "slope_cm-1_per_GPa": 1.5, "kinetic_energy_and_motion": "Sr 48%, Ni 39%"}, {"frequency_cm-1": 145, "symmetry": "A2", "allowed_in": "infrared", "gruneisen_parameter": 2.4, "slope_cm-1_per_GPa": 3.1, "kinetic_energy_and_motion": "Sr 93%"}, {"frequency_cm-1": 154, "symmetry": "A2", "allowed_in": "infrared", "gruneisen_parameter": 1.7, "slope_cm-1_per_GPa": 2.3, "kinetic_energy_and_motion": "Sr 45%, Ni 28%, O 27%"}, {"frequency_cm-1": 160, "symmetry": "A1", "allowed_in": "Raman", "gruneisen_parameter": 1.5, "slope_cm-1_per_GPa": 2.0, "kinetic_energy_and_motion": "Sr 83%"}, {"frequency_cm-1": 160, "symmetry": "E", "allowed_in": "Raman and infrared", "gruneisen_parameter": 2.0, "slope_cm-1_per_GPa": 2.8, "kinetic_energy_and_motion": "Sr 84%"}, {"frequency_cm-1": 164, "symmetry": "A2", "allowed_in": "infrared", "gruneisen_parameter": 2.0, "slope_cm-1_per_GPa": 2.8, "kinetic_energy_and_motion": "O 48%, Sr 40%"}, {"frequency_cm-1": 168, "symmetry": "E", "allowed_in": "Raman and infrared", "gruneisen_parameter": 1.7, "slope_cm-1_per_GPa": 2.5, "kinetic_energy_and_motion": "O 42%, Ni 31%, Sr 27%"}, {"frequency_cm-1": 181, "symmetry": "E", "allowed_in": "Raman and infrared", "gruneisen_parameter": 2.13, "slope_cm-1_per_GPa": 3.4, "kinetic_energy_and_motion": "O 37%, Sr 37%, Ni 26%"}, {"frequency_cm-1": 187, "symmetry": "E", "allowed_in": "Raman and infrared", "gruneisen_parameter": 1.77, "slope_cm-1_per_GPa": 2.9, "kinetic_energy_and_motion": "Sr 50%, Ni 30%, O 20%"}, {"frequency_cm-1": 198, "symmetry": "E", "allowed_in": "Raman and infrared", "gruneisen_parameter": 1.58, "slope_cm-1_per_GPa": 2.7, "kinetic_energy_and_motion": "Ni 47%, O 36%, Sr 17%"}, {"frequency_cm-1": 199, "symmetry": "A1", "allowed_in": "Raman", "gruneisen_parameter": 1.95, "slope_cm-1_per_GPa": 3.4, "kinetic_energy_and_motion": "O 79%, Sr 18%"}, {"frequency_cm-1": 211, "symmetry": "A2", "allowed_in": "infrared", "gruneisen_parameter": 1.27, "slope_cm-1_per_GPa": 2.3, "kinetic_energy_and_motion": "Ni 51%, Sr 28%, O 21%"}, {"frequency_cm-1": 213, "symmetry": "E", "allowed_in": "Raman and infrared", "gruneisen_parameter": 1.73, "slope_cm-1_per_GPa": 3.2, "kinetic_energy_and_motion": "O 63%, Ni 20%, Sr 17%"}, {"frequency_cm-1": 231, "symmetry": "A2", "allowed_in": "infrared", "gruneisen_parameter": 2.0, "slope_cm-1_per_GPa": 4.0, "kinetic_energy_and_motion": "O 88%"}, {"frequency_cm-1": 253, "symmetry": "A1", "allowed_in": "Raman", "gruneisen_parameter": 0.98, "slope_cm-1_per_GPa": 2.1, "kinetic_energy_and_motion": "O 51%, Ni 48%"}, {"frequency_cm-1": 272, "symmetry": "E", "allowed_in": "Raman and infrared", "gruneisen_parameter": 1.23, "slope_cm-1_per_GPa": 2.9, "kinetic_energy_and_motion": "O 84%"}, {"frequency_cm-1": 297, "symmetry": "A2", "allowed_in": "infrared", "gruneisen_parameter": 0.51, "slope_cm-1_per_GPa": 1.3, "kinetic_energy_and_motion": "O 66%, Ni 33%; stretches Ni–O"}, {"frequency_cm-1": 311, "symmetry": "E", "allowed_in": "Raman and infrared", "gruneisen_parameter": 0.6, "slope_cm-1_per_GPa": 1.6, "kinetic_energy_and_motion": "O 60%, Ni 38%"}, {"frequency_cm-1": 325, "symmetry": "A1", "allowed_in": "Raman", "gruneisen_parameter": 1.73, "slope_cm-1_per_GPa": 4.9, "kinetic_energy_and_motion": "O 99%"}, {"frequency_cm-1": 331, "symmetry": "A2", "allowed_in": "infrared", "gruneisen_parameter": 1.57, "slope_cm-1_per_GPa": 4.5, "kinetic_energy_and_motion": "O 100%"}, {"frequency_cm-1": 365, "symmetry": "E", "allowed_in": "Raman and infrared", "gruneisen_parameter": 0.83, "slope_cm-1_per_GPa": 2.6, "kinetic_energy_and_motion": "O 90%"}, {"frequency_cm-1": 390, "symmetry": "E", "allowed_in": "Raman and infrared", "gruneisen_parameter": 0.63, "slope_cm-1_per_GPa": 2.1, "kinetic_energy_and_motion": "O 81%, Ni 19%"}, {"frequency_cm-1": 405, "symmetry": "E", "allowed_in": "Raman and infrared", "gruneisen_parameter": 0.7, "slope_cm-1_per_GPa": 2.4, "kinetic_energy_and_motion": "O 71%, Ni 29%"}, {"frequency_cm-1": 415, "symmetry": "E", "allowed_in": "Raman and infrared", "gruneisen_parameter": 0.86, "slope_cm-1_per_GPa": 3.1, "kinetic_energy_and_motion": "O 88%; stretches Ni–O"}, {"frequency_cm-1": 422, "symmetry": "A2", "allowed_in": "infrared", "gruneisen_parameter": 0.46, "slope_cm-1_per_GPa": 1.7, "kinetic_energy_and_motion": "O 70%, Ni 30%"}, {"frequency_cm-1": 426, "symmetry": "A1", "allowed_in": "Raman", "gruneisen_parameter": 0.71, "slope_cm-1_per_GPa": 2.6, "kinetic_energy_and_motion": "O 66%, Ni 34%"}, {"frequency_cm-1": 428, "symmetry": "E", "allowed_in": "Raman and infrared", "gruneisen_parameter": 0.79, "slope_cm-1_per_GPa": 3.0, "kinetic_energy_and_motion": "O 94%"}, {"frequency_cm-1": 442, "symmetry": "E", "allowed_in": "Raman and infrared", "gruneisen_parameter": 0.78, "slope_cm-1_per_GPa": 3.0, "kinetic_energy_and_motion": "O 90%"}, {"frequency_cm-1": 450, "symmetry": "E", "allowed_in": "Raman and infrared", "gruneisen_parameter": 0.76, "slope_cm-1_per_GPa": 3.0, "kinetic_energy_and_motion": "O 83%, Ni 17%"}, {"frequency_cm-1": 475, "symmetry": "A2", "allowed_in": "infrared", "gruneisen_parameter": 0.75, "slope_cm-1_per_GPa": 3.1, "kinetic_energy_and_motion": "O 60%, Ni 40%; stretches Ni–O"}, {"frequency_cm-1": 499, "symmetry": "A1", "allowed_in": "Raman", "gruneisen_parameter": 0.56, "slope_cm-1_per_GPa": 2.4, "kinetic_energy_and_motion": "O 69%, Ni 31%"}, {"frequency_cm-1": 501, "symmetry": "E", "allowed_in": "Raman and infrared", "gruneisen_parameter": 1.06, "slope_cm-1_per_GPa": 4.6, "kinetic_energy_and_motion": "O 89%; stretches Ni–O"}, {"frequency_cm-1": 511, "symmetry": "A1", "allowed_in": "Raman", "gruneisen_parameter": 0.67, "slope_cm-1_per_GPa": 3.0, "kinetic_energy_and_motion": "O 64%, Ni 36%; stretches Ni–O"}, {"frequency_cm-1": 569, "symmetry": "A2", "allowed_in": "infrared", "gruneisen_parameter": 0.98, "slope_cm-1_per_GPa": 4.8, "kinetic_energy_and_motion": "O 65%, Ni 34%; stretches Ni–O"}, {"frequency_cm-1": 576, "symmetry": "E", "allowed_in": "Raman and infrared", "gruneisen_parameter": 0.94, "slope_cm-1_per_GPa": 4.7, "kinetic_energy_and_motion": "O 99%; stretches Ni–O"}, {"frequency_cm-1": 591, "symmetry": "E", "allowed_in": "Raman and infrared", "gruneisen_parameter": 1.01, "slope_cm-1_per_GPa": 5.2, "kinetic_energy_and_motion": "O 87%; stretches Ni–O"}, {"frequency_cm-1": 603, "symmetry": "A2", "allowed_in": "infrared", "gruneisen_parameter": 0.93, "slope_cm-1_per_GPa": 4.9, "kinetic_energy_and_motion": "O 99%; stretches Ni–O"}, {"frequency_cm-1": 623, "symmetry": "A1", "allowed_in": "Raman", "gruneisen_parameter": 0.94, "slope_cm-1_per_GPa": 5.1, "kinetic_energy_and_motion": "O 91%; stretches Ni–O"}, {"frequency_cm-1": 625, "symmetry": "E", "allowed_in": "Raman and infrared", "gruneisen_parameter": 0.9, "slope_cm-1_per_GPa": 4.9, "kinetic_energy_and_motion": "O 70%, Ni 30%; stretches Ni–O"}, {"frequency_cm-1": 637, "symmetry": "E", "allowed_in": "Raman and infrared", "gruneisen_parameter": 0.98, "slope_cm-1_per_GPa": 5.4, "kinetic_energy_and_motion": "O 73%, Ni 27%; stretches Ni–O"}, {"frequency_cm-1": 649, "symmetry": "E", "allowed_in": "Raman and infrared", "gruneisen_parameter": 1.06, "slope_cm-1_per_GPa": 6.0, "kinetic_energy_and_motion": "O 82%, Ni 18%; stretches Ni–O"}, {"frequency_cm-1": 655, "symmetry": "A2", "allowed_in": "infrared", "gruneisen_parameter": 0.99, "slope_cm-1_per_GPa": 5.6, "kinetic_energy_and_motion": "O 85%, Ni 15%; stretches Ni–O"}, {"frequency_cm-1": 658, "symmetry": "A1", "allowed_in": "Raman", "gruneisen_parameter": 0.89, "slope_cm-1_per_GPa": 5.1, "kinetic_energy_and_motion": "O 79%, Ni 21%; stretches Ni–O"}, {"frequency_cm-1": 680, "symmetry": "A1", "allowed_in": "Raman", "gruneisen_parameter": 0.91, "slope_cm-1_per_GPa": 5.4, "kinetic_energy_and_motion": "O 85%, Ni 15%; stretches Ni–O"}], "bulk_modulus_GPa": 115, "percent_change_of_axes_for_1_percent_of_volume": {"a": 0.39, "c": 0.22}}, "structure": {"cell": {"a": 9.435, "c": 12.535}, "sites": [["Sr", "9d", 0.3534, 0, 0], ["Sr", "9e", 0.6648, 0, 0.5], ["Ni", "3a", 0, 0, 0], ["Ni", "6c", 0, 0, 0.2091], ["Ni", "6c", 0, 0, 0.4046], ["O", "9e", 0.1507, 0, 0.5], ["O", "18f", 0.0101, 0.8508, 0.6872], ["O", "18f", 0.0193, 0.1643, 0.1232]], "relaxed_in": "r²SCAN+U (U = 2.4 eV on Ni)", "starting_structure": "a guess, made by putting other elements into another crystal's structure, and relaxing or resizing it with learned potentials"}, "ground_state": {"method": "r²SCAN+U", "program": "dft", "energy_above_hull_meV_per_atom": 9, "magnetic_order": "ferromagnetic", "kind_of_order_is_decided_in_this_method": false}, "notes_on_the_results": {"notes": ["A separate calculation of its harmonic spectrum, by frozen waves, found no imaginary mode at its own wavevectors.", "The remaining notes are on the crystal's structure and ground state.", "The magnetic order is undecided, since the lowest states are too close to rank with confidence.", "The gap depends on the order: in r²SCAN+U and on the same k-points, another state, with opposed spins and no net moment, has a gap that is 0.07 eV wider."]}, "run_times": {"this_property": ["r²SCAN+U relaxation in a fixed cell, 5 runs (26 atoms, 112 k-points, spin-polarised): from 19 s (1 step) to 95 s (5 steps) on 16 vCPUs, summing to 4.0 min.", "r²SCAN+U finite-difference Γ-point phonons with their ground state, 3 runs (26 atoms, 80 k-points, spin-polarised): 9.2 to 28 min each on 16 vCPUs, summing to 59 min.", "Together these used 17 vCPU-hours."]}}